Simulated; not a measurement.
{"material": "amorphous Ge₀.₆Mg₀.₄O₁.₆ on 4H-SiC", "family": "amorphous insulators on GaN and silicon carbide", "design": {"channel": "4H-SiC", "host": "Ge", "guest": "Mg", "share": 0.4, "nitrogen": 0}, "what": "one cell of amorphous Ge₀.₆Mg₀.₄O₁.₆", "formula": "Mg18Ge27O72", "method": "Quenched from the melt with the learned potential PET-MAD, which also gave the vibrations, and relaxed with its cell in r²SCAN (our DFT code). The gap with vibrations is from one snapshot, so its difference from the gap at rest is noisy. A gap is at Γ. It passes over one filled level for every 20 anions, and up to as many empty ones that are spread over fewer than ten atoms. The optical permittivity is from r²SCAN in VASP.", "check_against_measurements": {"summary": "Barriers for holes were compared with 18 photoemission values from three groups, mostly of simple oxides on GaN. A change of insulator within one group's values was 0.63 eV off, against 1.03 eV for predicting no change, but among the metal oxides alone it was hardly better than predicting no change. Barriers for electrons failed the same check (1.6 eV off, no better than no change), and oxynitrides, the interface's own dipole and the other properties are unchecked.", "properties": {"barrier for holes": {"bar": "missed, with an error in a change of 0.63 eV, where 0.5 was allowed and predicting no change gives 1.03", "least_change_taken_as_resolved": "0.65 eV"}}, "failed": {"barrier for electrons": "an error in a change of 1.63 eV, against a bar of 0.50 and 1.60 for predicting no change"}}, "known_limit": "Against 12 measured cases on GaN and SiC, ten of this method's conduction edges were within about 0.8 eV, as often high as low. MgO's was about 3 eV too low, and that of an oxide of Al and Ti 1.5 eV too high. So a change in the barrier for electrons between insulators was no better than predicting none.", "caveats": ["By our own rule, a cell is partly crystallised if its cations' strongest Bragg peak is over half a perfect crystal's. Glassy ones have 0.15 to 0.4 of it, and some lie between.", "The hybrid's gaps of these glasses can miss those of real films by about 2 eV either way. Silica's is 9.9 eV against a measured 8.9 (Afanas'ev and Stesmans, 2000), and MgO's barriers on GaN are 2.3 eV for holes and 0.1 for electrons, against a measured 1.2 and 2.8 (Supardan and colleagues, 2019)."], "quench_ps": 15.0, "partly_crystallised": false, "density_g_cm3": 3.696, "optical_permittivity_zz": 2.815, "gap_ev": {"r2scan": 3.479, "hse06": 4.651, "dielectric_dependent_pbe0": 6.5, "dielectric_dependent_pbe0_with_vibrations": 6.14}, "cations": {"Ge": {"anions_around": 4.259, "median_bond_angstrom": 1.767}, "Mg": {"anions_around": 4.722, "median_bond_angstrom": 2.042}}, "largest_force_left_ev_angstrom": 0.021, "structure_from_learned_potential": {"lattice_angstrom": [[11.724, 0.0, 0.0], [0.0, 11.724, 0.0], [0.0, 0.0, 11.724]], "sites_fractional": [["O", 0.5075, 0.0103, 0.3198], ["O", 0.2333, 0.6782, 0.5774], ["O", 0.6093, 0.5821, 0.5242], ["O", 0.4795, 0.6739, 0.1368], ["Ge", 0.0443, 0.9251, 0.0655], ["Ge", 0.6339, 0.0113, 0.8608], ["Ge", 0.8788, 0.5798, 0.2345], ["Ge", 0.1796, 0.1708, 0.9169], ["O", 0.3655, 0.9909, 0.6705], ["O", 0.8738, 0.9391, 0.5527], ["O", 0.0334, 0.4914, 0.9412], ["Ge", 0.9468, 0.2225, 0.8191], ["Mg", 0.4236, 0.4709, 0.8584], ["O", 0.081, 0.3395, 0.4133], ["Ge", 0.7049, 0.6027, 0.6366], ["Mg", 0.7283, 0.6774, 0.3899], ["Ge", 0.5031, 0.031, 0.6158], ["O", 0.8725, 0.6045, 0.0866], ["O", 0.4119, 0.9138, 0.1135], ["Ge", 0.8663, 0.0217, 0.4217], ["O", 0.9874, 0.1141, 0.4287], ["Ge", 0.1657, 0.1226, 0.1786], ["O", 0.484, 0.1257, 0.4989], ["Ge", 0.4797, 0.5346, 0.0867], ["O", 0.079, 0.5576, 0.4444], ["O", 0.418, 0.5446, 0.4002], ["Ge", 0.3363, 0.3151, 0.545], ["Mg", 0.7812, 0.075, 0.6422], ["O", 0.9075, 0.3178, 0.5406], ["O", 0.6852, 0.3428, 0.4512], ["O", 0.1632, 0.0909, 0.7832], ["O", 0.2646, 0.4941, 0.8075], ["O", 0.8032, 0.1497, 0.0827], ["Ge", 0.5872, 0.2538, 0.764], ["O", 0.4044, 0.5715, 0.6631], ["O", 0.5223, 0.4434, 0.1985], ["O", 0.5145, 0.9443, 0.9139], ["O", 0.5394, 0.9026, 0.5398], ["O", 0.3744, 0.8162, 0.358], ["Ge", 0.1211, 0.4324, 0.8327], ["Mg", 0.9492, 0.2293, 0.1316], ["Mg", 0.2461, 0.3696, 0.0983], ["O", 0.6452, 0.9186, 0.1396], ["Mg", 0.4553, 0.6762, 0.3022], ["O", 0.6409, 0.6515, 0.7577], ["O", 0.905, 0.8697, 0.0784], ["O", 0.2466, 0.0536, 0.2822], ["O", 0.8839, 0.7041, 0.3148], ["Mg", 0.7951, 0.9876, 0.1273], ["O", 0.0293, 0.0596, 0.1478], ["Mg", 0.9832, 0.827, 0.2712], ["Ge", 0.3128, 0.1161, 0.7329], ["Mg", 0.0192, 0.9818, 0.7909], ["O", 0.5938, 0.7651, 0.3526], ["O", 0.3628, 0.4714, 0.0215], ["O", 0.9182, 0.1058, 0.7333], ["O", 0.4808, 0.1628, 0.7118], ["O", 0.4733, 0.3745, 0.5635], ["Mg", 0.548, 0.8106, 0.0415], ["Ge", 0.8896, 0.8066, 0.6235], ["O", 0.7972, 0.5309, 0.8846], ["Mg", 0.3892, 0.0365, 0.9905], ["O", 0.0113, 0.7339, 0.5903], ["Ge", 0.7461, 0.2526, 0.9938], ["O", 0.1919, 0.3242, 0.9303], ["O", 0.2682, 0.22, 0.6347], ["O", 0.5491, 0.3874, 0.7941], ["O", 0.6367, 0.0087, 0.7048], ["Mg", 0.3768, 0.1291, 0.3608], ["O", 0.8708, 0.2749, 0.2868], ["O", 0.7872, 0.4791, 0.645], ["O", 0.1195, 0.8499, 0.1686], ["Ge", 0.7622, 0.3505, 0.5732], ["Ge", 0.8933, 0.4892, 0.9925], ["O", 0.094, 0.5238, 0.7026], ["O", 0.2299, 0.0951, 0.0426], ["Ge", 0.9538, 0.2576, 0.4052], ["O", 0.5515, 0.5524, 0.9514], ["O", 0.7624, 0.9782, 0.9184], ["O", 0.0812, 0.9222, 0.9266], ["O", 0.9958, 0.4855, 0.2344], ["O", 0.8632, 0.9493, 0.2964], ["Ge", 0.1097, 0.4647, 0.3275], ["Ge", 0.115, 0.6999, 0.4894], ["Mg", 0.0597, 0.4075, 0.5831], ["Ge", 0.5053, 0.8749, 0.3997], ["Ge", 0.5219, 0.2702, 0.1474], ["Ge", 0.247, 0.5529, 0.6628], ["O", 0.5077, 0.1217, 0.092], ["O", 0.7048, 0.2416, 0.6629], ["O", 0.338, 0.1553, 0.8766], ["Mg", 0.2392, 0.8781, 0.2814], ["Ge", 0.5236, 0.9941, 0.1703], ["O", 0.1179, 0.8005, 0.3832], ["O", 0.8523, 0.3641, 0.065], ["Ge", 0.4701, 0.5238, 0.537], ["O", 0.7793, 0.7155, 0.5672], ["O", 0.691, 0.7452, 0.9661], ["O", 0.6224, 0.3234, 0.0437], ["O", 0.0366, 0.3253, 0.7514], ["O", 0.2322, 0.4687, 0.2483], ["Ge", 0.6762, 0.6159, 0.8997], ["Mg", 0.7194, 0.3663, 0.2865], ["O", 0.3746, 0.2797, 0.1768], ["O", 0.7529, 0.102, 0.474], ["O", 0.8207, 0.2891, 0.8642], ["Mg", 0.3804, 0.4064, 0.3021], ["O", 0.8986, 0.846, 0.765], ["O", 0.6021, 0.2411, 0.2698], ["Mg", 0.8327, 0.8314, 0.9282], ["Mg", 0.6195, 0.1875, 0.4243], ["O", 0.2387, 0.4308, 0.5659], ["O", 0.637, 0.1677, 0.8822], ["O", 0.3308, 0.2813, 0.4028], ["O", 0.7542, 0.5285, 0.2972], ["O", 0.0225, 0.1756, 0.9414], ["O", 0.1198, 0.2637, 0.1717]]}, "structure_after_r2scan": {"lattice_angstrom": [[11.384, -0.14, 0.105], [-0.14, 11.74, 0.321], [0.105, 0.321, 11.948]], "sites_fractional": [["O", 0.5037, 0.0022, 0.3278], ["O", 0.2489, 0.6766, 0.559], ["O", 0.6279, 0.5747, 0.5215], ["O", 0.488, 0.6745, 0.1327], ["Ge", 0.0315, 0.9361, 0.0694], ["Ge", 0.6309, 0.0076, 0.861], ["Ge", 0.8793, 0.5865, 0.2267], ["Ge", 0.1788, 0.1755, 0.9184], ["O", 0.3565, 0.9835, 0.6886], ["O", 0.8759, 0.9437, 0.5616], ["O", 0.0427, 0.4956, 0.9379], ["Ge", 0.9434, 0.2219, 0.8199], ["Mg", 0.4267, 0.4665, 0.8643], ["O", 0.084, 0.3477, 0.4102], ["Ge", 0.7163, 0.5965, 0.6378], ["Mg", 0.7345, 0.6713, 0.3922], ["Ge", 0.4946, 0.016, 0.6201], ["O", 0.876, 0.6063, 0.0793], ["O", 0.389, 0.9148, 0.1301], ["Ge", 0.8662, 0.025, 0.4308], ["O", 0.9908, 0.12, 0.4246], ["Ge", 0.1622, 0.1257, 0.1795], ["O", 0.4776, 0.1116, 0.5025], ["Ge", 0.4833, 0.5378, 0.0828], ["O", 0.0785, 0.5644, 0.4423], ["O", 0.4358, 0.5345, 0.3916], ["Ge", 0.3338, 0.3104, 0.5443], ["Mg", 0.7791, 0.073, 0.6472], ["O", 0.9085, 0.3155, 0.5376], ["O", 0.6841, 0.3432, 0.4514], ["O", 0.1624, 0.087, 0.7965], ["O", 0.2732, 0.4963, 0.7976], ["O", 0.7928, 0.1471, 0.0891], ["Ge", 0.58, 0.2501, 0.7646], ["O", 0.4178, 0.5707, 0.6454], ["O", 0.528, 0.4417, 0.1906], ["O", 0.5103, 0.94, 0.9279], ["O", 0.5218, 0.8874, 0.5487], ["O", 0.3744, 0.8033, 0.3543], ["Ge", 0.124, 0.437, 0.8271], ["Mg", 0.941, 0.2323, 0.1372], ["Mg", 0.2395, 0.3786, 0.0984], ["O", 0.6354, 0.916, 0.1451], ["Mg", 0.4649, 0.6744, 0.2965], ["O", 0.6487, 0.6507, 0.7514], ["O", 0.8917, 0.8733, 0.1029], ["O", 0.2444, 0.0547, 0.2805], ["O", 0.8884, 0.7036, 0.3085], ["Mg", 0.7895, 0.9882, 0.157], ["O", 0.0185, 0.0634, 0.154], ["Mg", 0.9845, 0.8359, 0.2715], ["Ge", 0.3147, 0.1159, 0.739], ["Mg", 0.0171, 0.9838, 0.7833], ["O", 0.5995, 0.7639, 0.362], ["O", 0.3597, 0.4814, 0.0208], ["O", 0.9196, 0.1128, 0.7307], ["O", 0.475, 0.1613, 0.7053], ["O", 0.4769, 0.3664, 0.5643], ["Mg", 0.5599, 0.8105, 0.0403], ["Ge", 0.9021, 0.8064, 0.6248], ["O", 0.8069, 0.5383, 0.8799], ["Mg", 0.3859, 0.0382, 0.9977], ["O", 0.0361, 0.7578, 0.5853], ["Ge", 0.7412, 0.2504, 0.9948], ["O", 0.1951, 0.3275, 0.927], ["O", 0.2602, 0.2109, 0.6333], ["O", 0.5469, 0.3835, 0.7928], ["O", 0.6269, 0.0002, 0.7076], ["Mg", 0.3694, 0.1221, 0.3706], ["O", 0.866, 0.2801, 0.2886], ["O", 0.7938, 0.4698, 0.646], ["O", 0.1217, 0.8598, 0.1577], ["Ge", 0.7606, 0.3476, 0.5721], ["Ge", 0.8982, 0.4935, 0.99], ["O", 0.0986, 0.5281, 0.6947], ["O", 0.2206, 0.0929, 0.044], ["Ge", 0.954, 0.2635, 0.4031], ["O", 0.5583, 0.5535, 0.9483], ["O", 0.7697, 0.9825, 0.9004], ["O", 0.0297, 0.9165, 0.9294], ["O", 0.9991, 0.4946, 0.2322], ["O", 0.8564, 0.9488, 0.3142], ["Ge", 0.1122, 0.4779, 0.3275], ["Ge", 0.1253, 0.7063, 0.4798], ["Mg", 0.0581, 0.4113, 0.5825], ["Ge", 0.5014, 0.8633, 0.4092], ["Ge", 0.5161, 0.2656, 0.1488], ["Ge", 0.2572, 0.553, 0.6514], ["O", 0.4995, 0.1177, 0.104], ["O", 0.7016, 0.237, 0.665], ["O", 0.3408, 0.1585, 0.8785], ["Mg", 0.255, 0.8782, 0.2565], ["Ge", 0.5108, 0.9863, 0.1813], ["O", 0.1257, 0.8034, 0.368], ["O", 0.8504, 0.3638, 0.0589], ["Ge", 0.4825, 0.5152, 0.5279], ["O", 0.8001, 0.7081, 0.566], ["O", 0.7, 0.751, 0.9568], ["O", 0.6127, 0.3173, 0.0368], ["O", 0.0366, 0.3299, 0.7526], ["O", 0.2386, 0.477, 0.2476], ["Ge", 0.6853, 0.6244, 0.8932], ["Mg", 0.71, 0.372, 0.2869], ["O", 0.3656, 0.2823, 0.174], ["O", 0.7506, 0.1038, 0.4807], ["O", 0.8137, 0.2853, 0.864], ["Mg", 0.3841, 0.4022, 0.2984], ["O", 0.9067, 0.8392, 0.7623], ["O", 0.5911, 0.242, 0.2751], ["Mg", 0.8531, 0.8443, 0.9348], ["Mg", 0.6149, 0.1877, 0.43], ["O", 0.2408, 0.4287, 0.5639], ["O", 0.6231, 0.1603, 0.8829], ["O", 0.3335, 0.2772, 0.4056], ["O", 0.7496, 0.5324, 0.2903], ["O", 0.0178, 0.1772, 0.9427], ["O", 0.1153, 0.2658, 0.1695]]}, "run_times": ["r²SCAN and HSE06 on the channel's crystal in our DFT code (8 atoms): 8 s on 16 vCPUs (Intel Xeon).", "melt, quench and vibrations of the glass with PET-MAD, 6 runs (117 atoms): 1,031 to 1,097 s each on 4 vCPUs (Intel Xeon).", "r²SCAN relaxation of the glass in our DFT code, 6 runs (117 atoms): 153 to 381 s each on 16 vCPUs (AMD EPYC, Intel Xeon).", "levels of the glass in our DFT code, once with HSE06 and twice with dielectric-dependent PBE0, 6 runs (117 atoms): 289 to 491 s each on 16 vCPUs (AMD EPYC).", "melt and quench of the insulator on the channel with PET-MAD, 10 runs (292 atoms): 1,388 to 2,058 s each on 16 vCPUs (AMD EPYC).", "r²SCAN relaxation of the stack in our DFT code, 10 runs (388 atoms): 175 to 1,020 s each on 16 vCPUs (AMD EPYC, Intel Xeon)."]}